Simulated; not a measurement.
{"formula": "ZnV2O6", "space_group": "Pbcn", "property": "lattice thermal conductivity", "of": {"temperature_K": 300}, "method": {"name": "the phonons' Boltzmann equation with three-phonon, four-phonon and isotope scattering, and wave-like tunnelling between branches, on forces from r²SCAN", "program": "The DFT code, phono3py 4.13 and FourPhonon 1.3, with our own scripts for the force constants", "known_error": "In our test of r²SCAN near 300 K on 44 crystals that are bonded in three dimensions, it lay typically 13% above single crystals' measured values and 50% above polycrystals', and one in ten was off by a factor of 2."}, "notes": ["The crystal is taken as perfectly ordered, and any mixing of its elements on one kind of site, as in a solid solution, would usually lower the conductivity, and greatly if their masses differ widely.", "The conductivity is a mean over directions, for the perfect lattice as it is at 0 K, whether or not that survives to this temperature.", "The force constants were fitted to the forces in 40 randomly displaced supercells, with Born charges found by perturbation theory with r²SCAN.", "The strongest bonds set the cubic forces' share, which says little of a loosely held atom.", "The carriers' medians are weighted by the heat that each mode carries, and that of the free path needn't be the product of the other two. These medians follow whichever modes still carry the heat, so more scattering can raise them.", "Branches are counted from the lowest at each wavevector.", "The phonons' mesh has 147 wavevectors, and a listed mode's share of the heat is that of all its equivalent wavevectors together. The modes nearest Γ also stand for the longer waves that the mesh misses, so their shares, and those of the lowest frequencies, depend on the mesh.", "Tunnelling between branches is in the conductivity, and is left out of the shares of the heat and of the medians.", "The grains' walls are taken to scatter every phonon. The values by axis within one grain have the bulk crystal's tunnelling.", "An element's sites are numbered in the order in which the structure lists them.", "Wavevectors q are in the reciprocal axes of the conventional cell.", "The remaining notes are on the crystal's structure and ground state.", "In our tests on thirteen oxides of pentavalent V, the gap in r²SCAN was from 13% narrower than the measured one to 30% wider, and more often wider."], "caution": "The crystal's structure or ground state is in some doubt; see the notes after the results.", "structure": {"cell": {"a": 13.515, "b": 5.589, "c": 4.778}, "sites": [["Zn", "4c", 0, 0.188, 0.25], ["V", "8d", 0.1627, 0.3158, 0.7464], ["O", "8d", 0.0837, 0.1247, 0.5988], ["O", "8d", 0.0984, 0.3997, 0.0516], ["O", "8d", 0.2467, 0.3644, 0.4046]], "relaxed_in": "r²SCAN", "starting_structure": "a calculated one from the Materials Cloud three-dimensional crystals database, as copied in the data set Massive Atomic Diversity"}, "values": {"conductivity_W_per_m_K": 3.2, "conductivity_by_axis_W_per_m_K": {"a": 2.8, "b": 2.3, "c": 4.3}, "isotopically_pure_conductivity_W_per_m_K": 3.2, "conductivity_in_100_nm_grains_W_per_m_K": 2.7, "conductivity_by_axis_within_one_100_nm_grain_W_per_m_K": {"a": 2.3, "b": 2.0, "c": 3.8}, "frequency_below_which_heat_is_carried_in_100_nm_grains_cm-1": {"50%": 83, "90%": 317}, "percent_of_heat_by_the_lowest_three_branches_in_100_nm_grains": 48, "lattice_thermal_diffusivity_mm2_per_s": 1.0, "isochoric_heat_capacity_MJ_per_m3_K": 3.02, "heat_carriers": {"median_free_path_nm": 13, "median_speed_km_per_s": 3.4, "median_lifetime_ps": 3.4, "percent_of_heat_capacity_that_carries_half_the_heat": 0.72}, "frequency_below_which_heat_is_carried_cm-1": {"50%": 74, "90%": 290}, "percent_of_heat_by_frequency_cm-1": {"0 to 50": 28, "50 to 100": 40, "100 to 150": 9, "150 to 200": 7, "200 to 250": 4, "250 to 300": 3, "300 to 350": 2, "350 to 400": 2, "400 to 450": 1, "over 450": 4}, "percent_of_heat_by_branch": {"1": 19, "2": 23, "3": 11, "4": 9, "5": 6, "6": 2, "7 to 108": 30}, "modes_that_carry_the_most_heat": [{"branch": 4, "at": "q = (1/3, 0, 0)", "equivalent_wavevectors": 2, "frequency_cm-1": 60, "speed_km_per_s": 6.9, "lifetime_ps": 9.9, "percent_of_heat": 5.3}, {"branch": 1, "at": "q = (1/3, 1/7, 0)", "equivalent_wavevectors": 4, "frequency_cm-1": 43, "speed_km_per_s": 3.5, "lifetime_ps": 20, "percent_of_heat": 4.8}, {"branch": 3, "at": "q = (0, 0, 1/7)", "equivalent_wavevectors": 2, "frequency_cm-1": 75, "speed_km_per_s": 7.0, "lifetime_ps": 6.8, "percent_of_heat": 4.6}, {"branch": 2, "at": "q = (1/3, 0, 1/7)", "equivalent_wavevectors": 4, "frequency_cm-1": 49, "speed_km_per_s": 3.6, "lifetime_ps": 13, "percent_of_heat": 3.7}, {"branch": 2, "at": "q = (1/3, 1/7, 1/7)", "equivalent_wavevectors": 8, "frequency_cm-1": 58, "speed_km_per_s": 3.4, "lifetime_ps": 8.9, "percent_of_heat": 3.7}, {"branch": 3, "at": "q = (0, 1/7, 0)", "equivalent_wavevectors": 2, "frequency_cm-1": 55, "speed_km_per_s": 6.2, "lifetime_ps": 6.2, "percent_of_heat": 2.6}, {"branch": 5, "at": "q = (1/3, 0, 1/7)", "equivalent_wavevectors": 4, "frequency_cm-1": 97, "speed_km_per_s": 6.6, "lifetime_ps": 2.6, "percent_of_heat": 2.5}, {"branch": 1, "at": "q = (0, 0, 1/7)", "equivalent_wavevectors": 2, "frequency_cm-1": 38, "speed_km_per_s": 3.9, "lifetime_ps": 11, "percent_of_heat": 2.3}], "heat_capacity_weighted_anharmonic_linewidth_percent_of_frequency": 2.9, "cubic_forces_at_classical_thermal_displacements_percent_of_harmonic": 15, "four_phonon_percent_of_heat_carrying_phonons_scattering": 9, "tunnelling_percent_of_conductivity": 23}, "ground_state": {"method": "r²SCAN", "program": "dft", "energy_above_hull_meV_per_atom": 10, "magnetic_order": "none"}, "notes_on_the_results": {"notes": ["The conductivity would be 8% higher without four-phonon scattering, and unchanged in the relaxation-time approximation.", "Our own correction for the longest sound waves, which phono3py's mesh samples poorly, gives 14% of the conductivity.", "Tunnelling isn't calculated again for the mean values without four-phonon scattering, with one isotope of each element and in grains, but is held at 0.72 W/(m K).", "By the fitted force constants, the lowest optical mode at Γ is 68 cm⁻¹, moving the atoms mostly along b, with 53% of its kinetic energy on V and 42% on O (19% on O3 and 11% on O2); and the lowest mode of the waves that double the cell, at q = (1/2, 0, 0), is 33 cm⁻¹, moving the atoms mostly along b, with 38% of its kinetic energy on V, 36% on O (12% on O1 and 12% on O2) and 25% on Zn. Under 40 cm⁻¹ the fit can be off by tens of cm⁻¹, and can hide a weak instability.", "A separate calculation of its harmonic spectrum, by frozen waves, found no imaginary mode at its own wavevectors.", "The remaining notes are on the crystal's structure and ground state.", "Another structure of this formula, one from the Materials Project in space group C2/m, lies 6 meV per atom below the crystal."]}, "run_times": {"this_property": ["Drawing of randomly displaced supercells: 4 s on 4 vCPUs (AMD EPYC).", "r²SCAN single point, 44 runs: from 11 s (108 atoms, 3 k-points) to 86 s (180 atoms, 2×2×2 k-mesh) on 16 vCPUs (AMD EPYC), summing to 21 min.", "r²SCAN DFPT permittivity and Born charges with their ground state (36 atoms, 40 k-points, further k-points of its own for the field's response): 31 s on 16 vCPUs (AMD EPYC).", "phono3py and FourPhonon, phonon Boltzmann transport with three-phonon scattering and randomly sampled four-phonon processes, after a fit of force constants to given forces (36 atoms, 147 three-phonon q-points): 13 min on 16 vCPUs (Intel Xeon).", "Together these used 9.2 vCPU-hours."]}}